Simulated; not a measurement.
{"step": "Si–N + H₂ → Si–H + H–N", "site": "one of the stack's own Si–N bonds", "place": "0.2 Å into the amorphous SiO₂ from interface 1, Si(110) under nitrided SiO₂", "stack": "nitrided SiO₂ on Si(110)", "model": "The clean cell has 235 atoms and is 10.9 × 11.5 Å in the plane. It repeats 19 Å of Si and 13 Å of amorphous SiO₂, with no vacuum. In the plane the Si has r²SCAN's lattice constant (a = 5.444 Å). The film is one small, fully bonded network of about 2.3 g/cm³, which stands in for the glass. It has five N atoms near interface 1 and three near interface 2, but its band edges and permittivity are taken as the pure oxide's. The channel's atoms with one, two and three bonds to O or N number 11, 0 and 0 at interface 1, and 10, 0 and 1 at interface 2. The cell is one of 48 networks that were annealed by switching bonds under a model of springs, with four H atoms on chosen sorts of site. The learned potential PET-MAD relaxed the lowest, and r²SCAN chose among eight for a low energy, a clean gap, a small field in the channel and a usual density. The cell was aged until 47 anneals and pushes with PET-MAD proposed nothing that r²SCAN put 0.01 eV lower. r²SCAN then relaxed its atoms and its period. A real interface has many local structures, and this is only one.", "method": "Plane-wave PAW DFT in our DFT code, with waves that fade out about a cutoff of 510 eV and end at 561, the one k-point (¼, ¼, ¼) and 0.01 eV of Gaussian smearing. A model of springs sketched routes for this step, with its possible partners and the sides from which they meet. PET-MAD and another learned potential followed those, and proposed 2 routes. The meta-GGA r²SCAN took a single point at each one's top, and relaxed the ends of each, with all atoms free in a fixed lattice. It ran a climbing-image nudged elastic band of five inner images on 1 of them. The screened hybrid HSE06 then relaxed that route's ends and band again. The values in the double range-separated hybrid HISS are single points on HSE06's structures. The values in r²SCAN+rVV10 and the GGA RPBE are single points on r²SCAN's structures. The periodic images of each stage's fitted dipole are removed by this study's own model of layered dielectrics. Every functional's start, top and end were solved with a search for lower electronic states. This is one step at one site of one model, and another mechanism can be lower. The energies have no vibrations, tunnelling or temperature.", "known_errors": "Against 10 measured activation energies of H₂'s reaction with dangling bonds and of the H's loss, with zero-point terms, HSE06 was 0.35 eV off on average (16% of their size). That missed our marks, but beat predicting no change between like cases. The others' mean misses were: HISS 0.36 eV (17%), r²SCAN 0.39 eV (18%). At the Si and Ge of a channel, its barriers counted from H₂ in the gas were on average 0.33 eV too low (21%), and its energies to free an H atom 0.48 eV too high (18%). Some of the measured barriers count from H₂ dissolved in the oxide, which could move that first error by 0.1 eV (6%) either way. Those are all in Si, SiGe, SiC or SiO₂, and no other material's, passivant's or step's energy was checked. In 162 cases drawn at random, a wider search from another seed found a top over 0.1 eV lower in r²SCAN for 11, by up to 1.05 eV (65% of its barrier). In 124 cases, VASP's r²SCAN barrier on the same structures differed by 0.01 eV on average (0.9%).", "notes": ["In HSE06 and r²SCAN an atom over 5 Å away moves by over 0.4 Å between the ends, so the energies may include a change in the stack itself."], "conventions": "The reaction energy is the end's less the start's. Each is this route's own local minimum, with the reactants or the products side by side, and their lowest form can lie well under it. Atoms keep their numbers in the clean stack, but for added ones and the site's own H, which follow those, and z runs across the layers. Each near atom is given in one periodic image, so a bond may cross the cell's edge. An IAO charge is an atom's charge in our DFT code's intrinsic atomic orbitals.", "bonds_in_HSE06": {"broken": ["Si110–N124", "H236–H237"], "formed": ["Si110–H236", "N124–H237"]}, "barrier_eV": {"HSE06": 1.07, "HISS": 1.2, "r²SCAN": 1.03, "r²SCAN+rVV10": 1.03, "RPBE": 1.0}, "reverse_barrier_eV": {"HSE06": 1.89, "HISS": 2.08, "r²SCAN": 1.82, "r²SCAN+rVV10": 1.81, "RPBE": 1.74}, "reaction_energy_eV": {"HSE06": -0.81, "HISS": -0.87, "r²SCAN": -0.8, "r²SCAN+rVV10": -0.78, "RPBE": -0.75}, "eV over the neutral site alone and H₂ in the gas": {"start": {"HSE06": 1.11, "HISS": 1.08, "r²SCAN": 1.13, "r²SCAN+rVV10": 1.04, "RPBE": 1.44}, "top": {"HSE06": 2.18, "HISS": 2.28, "r²SCAN": 2.15, "r²SCAN+rVV10": 2.07, "RPBE": 2.44}, "end": {"HSE06": 0.3, "HISS": 0.21, "r²SCAN": 0.33, "r²SCAN+rVV10": 0.26, "RPBE": 0.7}}, "agreement_of_the_functionals": {"spread_of_the_barrier": "0.20 eV, or 19% of HSE06's barrier", "all_give_the_reaction_energy_one_sign": true}, "paths": {"HSE06": {"distance_along_it_angstrom": [0.0, 1.04, 2.04, 3.34, 4.63, 6.27, 7.82], "uncorrected_energy_eV": [0.0, 0.01, 0.02, 1.07, -0.34, -0.71, -0.81], "lengths_angstrom": {"Si110–N124": [1.8, 1.81, 1.81, 2.05, 2.95, 3.19, 3.19], "Si110–H236": [2.58, 2.11, 2.37, 1.69, 1.5, 1.49, 1.47], "N124–H237": [2.8, 2.78, 2.3, 1.3, 1.02, 1.01, 1.02], "H236–H237": [0.75, 0.75, 0.74, 1.02, 1.44, 1.73, 2.97]}}, "r²SCAN": {"distance_along_it_angstrom": [0.0, 1.05, 2.04, 3.43, 4.76, 6.37, 7.85], "uncorrected_energy_eV": [0.0, 0.0, 0.02, 1.03, -0.38, -0.71, -0.8], "lengths_angstrom": {"Si110–N124": [1.81, 1.81, 1.82, 2.11, 3.01, 3.19, 3.21], "Si110–H236": [2.58, 2.1, 2.41, 1.69, 1.49, 1.48, 1.48], "N124–H237": [2.69, 2.75, 2.29, 1.32, 1.02, 1.01, 1.02], "H236–H237": [0.75, 0.75, 0.74, 0.99, 1.42, 1.81, 3.01]}}}, "hydrogen's_vibrations_in_r²SCAN": {"moving_atoms_with_all_others_held": ["H236", "H237"], "harmonic_modes_per_cm": {"start": [225, 426, 515, 667, 877, 4161], "top": ["1258i", 572, 1146, 1261, 1669, 1846], "end": [342, 618, 707, 1186, 2230, 3354], "H₂ in the gas": [4437]}, "zero_point_energy_to_add_eV": {"barrier": {"H": -0.023, "D": -0.017}, "top_over_H₂_in_the_gas": {"H": 0.13, "D": 0.09}, "reverse_barrier": {"H": -0.12, "D": -0.085}, "reaction_energy": {"H": 0.097, "D": 0.069}}}, "rates": {"about": "Estimates as (kT/h) exp(−barrier/kT), with any zero-point term above, and with no entropy or tunnelling. They are for atoms that already lie as at that end, so the supply of a reactant isn't in them. A barrier under 0.15 eV has none, nor has a path with no top between its ends, or an end that is held or that lies over a dip. The isotope ratio is from the harmonic partition functions of the modes above. An error of 0.1 eV is a factor of 18 at 125 °C, and of 6 at 400 °C.", "forward at 125 °C": {"log10_per_second": {"HSE06": -0.3, "HISS": -2.0, "r²SCAN": 0.2, "r²SCAN+rVV10": 0.2, "RPBE": 0.6}, "spread_in_decades": 2.6, "rate_over_that_with_D_for_every_moving_H": 2.0}, "forward at 400 °C": {"log10_per_second": {"HSE06": 5.3, "HISS": 4.3, "r²SCAN": 5.6, "r²SCAN+rVV10": 5.6, "RPBE": 5.8}, "spread_in_decades": 1.5, "rate_over_that_with_D_for_every_moving_H": 2.0}, "reverse at 125 °C": {"log10_per_second": {"HSE06": -9.5, "HISS": -11.9, "r²SCAN": -8.6, "r²SCAN+rVV10": -8.5, "RPBE": -7.6}, "spread_in_decades": 4.3, "rate_over_that_with_D_for_every_moving_H": 3.5}, "reverse at 400 °C": {"log10_per_second": {"HSE06": -0.1, "HISS": -1.5, "r²SCAN": 0.4, "r²SCAN+rVV10": 0.5, "RPBE": 1.0}, "spread_in_decades": 2.5, "rate_over_that_with_D_for_every_moving_H": 2.4}}, "electrons_in_HSE06": {"gap of Si, eV": 1.13, "start": {"iao_charges": {"H236": 0.07, "H237": -0.07, "Si110": 0.36, "N124": -1.12}}, "top": {"iao_charges": {"H236": -0.16, "H237": 0.23, "Si110": 0.31, "N124": -1.09}}, "end": {"iao_charges": {"H236": -0.07, "H237": 0.31, "Si110": 0.0, "N124": -1.09}}}, "ends_in_HSE06": {"start": [{"atom": "H236", "bonds_angstrom": {"H237": 0.749}}, {"atom": "H237", "bonds_angstrom": {"H236": 0.749}}, {"atom": "Si110", "bonds_angstrom": {"N124": 1.804, "Si111": 2.294, "Si99": 2.347, "Si120": 2.469}, "bond_angles_degrees": [89.2, 106.6, 107.8, 113.2, 114.2, 124.1]}, {"atom": "N124", "bonds_angstrom": {"Si154": 1.711, "Si135": 1.737, "Si110": 1.804}, "bond_angles_degrees": [103.4, 118.6, 137.8]}], "end": [{"atom": "H236", "bonds_angstrom": {"Si110": 1.474}}, {"atom": "H237", "bonds_angstrom": {"N124": 1.015}}, {"atom": "Si110", "bonds_angstrom": {"H236": 1.474, "Si99": 2.291, "Si120": 2.343, "Si111": 2.351}, "bond_angles_degrees": [101.1, 102.8, 110.1, 111.7, 112.9, 117.7]}, {"atom": "N124", "bonds_angstrom": {"H237": 1.015, "Si135": 1.691, "Si154": 1.7}, "bond_angles_degrees": [106.0, 110.3, 141.3]}]}, "near_atoms_in_HSE06_angstrom": {"start": {"H237": [-0.07, 1.04, -1.33], "H236": [-0.61, 1.17, -0.83], "N124": [0.27, -1.21, 0.31], "Si110": [0.9, -0.87, -1.35], "Si154": [-1.23, -1.54, 1.06], "Si135": [1.72, -1.32, 1.27], "O181": [2.05, 0.24, 1.53], "O222": [-2.23, 1.43, -0.16], "O176": [-0.44, 1.85, 1.82], "O216": [-1.98, -0.26, 1.73], "Si153": [-1.93, 1.33, 1.42], "Si120": [2.39, 1.09, -1.49], "O220": [0.34, 3.27, -0.16], "O196": [-2.19, -2.32, 0.03], "Si99": [-0.45, -0.83, -3.27], "O168": [2.74, -2.23, 0.32], "Si114": [1.08, 3.03, -1.62], "Si111": [2.21, -2.75, -1.2], "Si119": [-3.17, 1.17, -1.5], "O205": [-0.89, -2.49, 2.31], "O192": [1.77, -1.93, 2.76], "Si97": [-1.77, 1.1, -3.37], "Si103": [-0.38, 3.0, -3.41], "Si115": [0.89, -4.79, -1.32], "Si163": [-1.19, -3.92, 2.95], "O182": [-0.16, -5.25, -0.12], "O177": [-1.8, -4.91, 1.83], "O225": [0.18, -4.61, 3.48]}, "top, those over 0.1 Å from the start": {"H237": [0.0, 0.0, 0.0], "H236": [-0.04, 0.62, -0.8], "N124": [0.2, -1.2, 0.46], "Si110": [0.86, -0.68, -1.41], "Si154": [-1.32, -1.59, 1.17], "O222": [-2.11, 1.42, -0.21], "Si111": [2.1, -2.67, -1.2], "O205": [-1.02, -2.5, 2.45]}, "end, those over 0.1 Å from the start": {"H237": [0.14, -2.86, 0.62], "H236": [-0.03, -0.18, -0.62], "N124": [0.11, -1.95, 1.06], "Si110": [0.95, -0.53, -1.67], "Si154": [-1.51, -1.69, 1.49], "Si135": [1.68, -1.44, 1.44], "O181": [1.77, 0.19, 1.4], "O222": [-2.01, 1.37, -0.23], "O216": [-1.95, -0.18, 1.85], "Si120": [2.44, 1.28, -1.61], "O196": [-2.37, -2.32, 0.27], "Si99": [-0.41, -0.72, -3.5], "O168": [2.64, -2.18, 0.33], "Si114": [1.04, 3.14, -1.65], "Si111": [2.08, -2.53, -1.21], "Si119": [-3.02, 1.21, -1.53], "O205": [-1.72, -2.52, 2.87], "O192": [2.11, -1.88, 2.91], "Si97": [-1.74, 1.19, -3.46], "Si103": [-0.38, 3.09, -3.46], "Si115": [0.87, -4.65, -1.35], "Si163": [-1.32, -4.05, 3.15], "O182": [-0.18, -5.1, -0.13], "O225": [0.24, -4.49, 3.33]}}, "other_routes_in_r²SCAN": ["Its end relaxed to quite another structure."], "run_times": ["r²SCAN relaxation in our DFT code (235 atoms): 43 s on 16 vCPUs (AMD EPYC).", "r²SCAN single point with a search for lower states in our DFT code, 4 runs (235 to 237 atoms): 89 to 332 s each on 16 vCPUs (AMD EPYC, Intel Xeon).", "sketches of the reaction's routes from a model of springs: 6 s on 2 vCPUs (AMD EPYC).", "searches for saddles and their ends with a learned potential, and not DFT (237 atoms): 16 s on one shared H100.", "r²SCAN single point in our DFT code, 2 runs (237 atoms): 46 to 67 s each on 16 vCPUs (Intel Xeon, Intel Xeon 6975P-C).", "r²SCAN relaxation of a reaction's end in our DFT code, 4 runs (237 atoms): 156 to 258 s each on 16 vCPUs (AMD EPYC, AMD EPYC 9755).", "search of the reaction's routes with the learned potential PET-MAD (237 atoms): 644 s on 16 vCPUs (AMD EPYC).", "r²SCAN elastic band in our DFT code (237 atoms): 1,041 s on 16 vCPUs (AMD EPYC).", "HSE06 relaxation in our DFT code (235 atoms): 224 s on 16 vCPUs (AMD EPYC).", "HSE06 single point with a search for lower states in our DFT code (235 atoms): 28 s on one H200.", "HSE06 relaxation of a reaction's end in our DFT code, 2 runs (237 atoms): 181 to 305 s each on 16 vCPUs (AMD EPYC, Intel Xeon).", "HSE06 elastic band in our DFT code (237 atoms): 98 s on one H100.", "HSE06 single point with a search for lower states in our DFT code, 3 runs (237 atoms): 30 s each on one H100.", "HISS single point with a search for lower states in our DFT code, 4 runs (235 to 237 atoms): 44 to 48 s each on one H100.", "RPBE single point with a search for lower states in our DFT code, 4 runs (235 to 237 atoms): 67 to 197 s each on 16 vCPUs (AMD EPYC, Intel Xeon).", "r²SCAN+rVV10 single point with a search for lower states in our DFT code, 4 runs (235 to 237 atoms): 78 to 132 s each on 16 vCPUs (AMD EPYC).", "r²SCAN displacements of hydrogen in our DFT code, 3 runs (237 atoms): 237 to 589 s each on 16 vCPUs (Intel Xeon)."]}